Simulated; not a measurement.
{"formula": "Ni7PtSi8", "space_group": "P-1", "property": "surface energy and work function", "of": {"face": "(0 0 1)", "termination": "Ni4Si4, with Ni3PtSi4 at 1.69 Å beneath it as cut"}, "method": {"name": "r²SCAN on a slab", "program": "dft", "known_error": "In our r²SCAN tests, work functions were 0.2 eV too low on average and up to 0.7 (37 faces of 16 crystals), and five elements' mean surface energies within 21% of measurement; compounds' are untested."}, "notes": ["The slab has no spin, so any moment that Ni would take up at the face is left out.", "The surface stress is rough: in our test on one face of a metal, it went from 0.8 to 1.9 N/m with the mesh and the thickness.", "The slab is bare and stoichiometric. A learned potential (PET-OMat) chose its cut and starting positions, from which r²SCAN relaxed it. A reconstruction may have been missed, and no other thickness was tried.", "The values leave out spin–orbit coupling."], "structure": {"cell": {"a": 7.656, "b": 7.673, "c": 8.5, "alpha": 114.29, "beta": 114.22, "gamma": 95.03}, "sites": [["Ni", "2i", 0.0292, 0.3394, 0.3762], ["Ni", "2i", 0.1637, 0.9691, 0.6253], ["Ni", "2i", 0.2244, 0.914, 0.1265], ["Ni", "2i", 0.279, 0.5909, 0.8706], ["Ni", "2i", 0.3424, 0.53, 0.3794], ["Ni", "2i", 0.4132, 0.2199, 0.1277], ["Ni", "2i", 0.4682, 0.1573, 0.6195], ["Pt", "2i", 0.0911, 0.2807, 0.8744], ["Si", "2i", 0.066, 0.6376, 0.386], ["Si", "2i", 0.1123, 0.1903, 0.1305], ["Si", "2i", 0.1407, 0.067, 0.3815], ["Si", "2i", 0.2114, 0.6211, 0.1369], ["Si", "2i", 0.3071, 0.8889, 0.8759], ["Si", "2i", 0.3626, 0.4452, 0.6254], ["Si", "2i", 0.4018, 0.3054, 0.8744], ["Si", "2i", 0.4431, 0.8617, 0.6256]], "relaxed_in": "r²SCAN", "starting_structure": "an ordered model of a disordered alloy, made by putting other elements into a structure from the Materials Project or the Crystallography Open Database and relaxing it with the learned potential PET-OMat", "slab": {"atoms": 64, "thickness_A": 13.5, "surface_cell": {"a": 7.66, "b": 7.67, "gamma": 95.0}}}, "values": {"surface_energy_J_per_m2": 1.97, "work_function_eV": 4.84, "tensile_surface_stress_averaged_over_directions_N_per_m": -0.3, "outer_atoms_move_out_from_slab_middle_A": {"Si": -0.08, "Ni": -0.17}}, "ground_state": {"method": "r²SCAN", "program": "dft", "energy_above_hull_meV_per_atom": 6, "magnetic_order": "none"}, "notes_on_the_results": {"notes": ["The cut breaks 27.3 Ni–Si (2.29 to 2.43 Å), 6.8 Ni–Ni (2.67 to 2.78 Å) and 6.8 Si–Si (2.62 to 2.63 Å) bonds per nm², for the two new faces together.", "Another cut of this face gives 1.89 J/m²."]}, "run_times": {"this_property": ["The learned potential PET-OMat, first guess at the structure, which DFT may not use (32 atoms): 10 s on 4 vCPUs (Intel Xeon).", "The learned potential PET-OMat, screening and relaxations of candidate slabs, 3 runs (at most 112 atoms): from 49 s (1 face) to 3.6 min (14 faces) on 16 vCPUs, summing to 5.3 min.", "r²SCAN relaxation in a fixed cell, 4 runs (cell with vacuum): from 75 s (64 atoms, 25 k-points, 5 steps) to 2.9 min (96 atoms, 20 k-points, 5 steps) on 16 vCPUs (AMD EPYC), summing to 6.8 min.", "r²SCAN relaxation in a fixed cell (96 atoms, 20 k-points, cell with vacuum, 5 steps): 7 s on one H100 GPU.", "r²SCAN single point, 5 runs: from 70 s (32 atoms, 560 k-points) to 4.0 min (96 atoms, 42 k-points, cell with vacuum) on 16 vCPUs, summing to 11 min.", "r²SCAN single point, 3 runs: from 7 s (32 atoms, 640 k-points) to 8 s (96 atoms, 42 k-points, cell with vacuum) on one H100 GPU, summing to 22 s.", "Together these used 6.1 vCPU-hours and 29 s of an H100.", "These runs were for 5 cuts of its faces together."]}}